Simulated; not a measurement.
{"formula": "C7H9ClO3", "space_group": "P2_1", "property": "relaxed structure and formation energy", "method": {"name": "r²SCAN+rVV10", "program": "dft", "known_error": "On molecular and organic crystals with hydrogen in our tests, none with a Hubbard U, it put 14 formation energies 0.1 eV per atom below their measured enthalpies, and made volumes 5% too small, on average. Its competing phases and elements may have used any of our builds. Put on one zero, their energies agreed within 0.13 meV per atom in nine of ten, but about one magnetic run in fifty ended in another state."}, "notes": ["The hull is built from a list of measured and predicted phases of these elements, in the same method. Most of those were relaxed by a learned potential and then loosely by DFT, which in a few left the potential's cell as it was.", "The formation energy leaves out zero-point energy, which matters with so much hydrogen.", "The cohesive energy is relative to free atoms, and not to free molecules.", "An organic compound can lie far above the hull and still keep, since its bonds change only over high barriers.", "The groups are judged by their atoms' distances, and leave out bonds to metals.", "A label such as C1 counts that element's sites, in the structure's order.", "The formation energy is relative to graphite, H₂ molecules, O₂ molecules and Cl₂ molecules.", "Our list of phases has no other structure of this formula, so none was compared.", "In a crystal of molecules, the gap in r²SCAN+rVV10 was typically 35 to 45% narrower than by G₀W₀ in our tests."], "values": {"formation_energy_eV_per_atom": -0.366, "energy_above_hull_meV_per_atom": 236, "cohesive_energy_eV_per_atom": 4.61, "band_gap_eV": 3.18, "gap_is_direct": false, "least_direct_gap_eV": 3.22, "density_g_per_cm3": 1.54, "volume_Å3_per_atom": 9.51, "magnetic_order": "none", "covalent_groups_of_non_metals_per_formula_unit": {"C7H9ClO3": 1}, "dimensions_of_bonding": 0, "is_polar": true, "nearest_neighbours_Å": {"H–O": 0.97, "C–H": 1.08, "C–O": 1.23, "C–C": 1.34, "C–Cl": 1.72}, "neighbours": {"C1, C3, C12 and C14": "1 H at 1.10 Å, 1 O at 1.41 to 1.42 Å and 2 C at 1.50 to 1.53 Å", "C2": "2 C at 1.34 and 1.50 Å (125° apart) and 1 Cl at 1.72 Å", "C4 and C8": "1 H at 1.08 Å and 2 C at 1.34 to 1.45 Å (C–C–C 120 to 121°)", "C5 and C11": "1 H at 1.10 Å and 3 C at 1.51 to 1.53 Å", "C6 and C9": "1 O at 1.23 Å and 2 C at 1.45 to 1.51 Å", "C7 and C13": "3 H at 1.09 Å and 1 C at 1.52 Å", "C10": "2 C at 1.34 and 1.51 Å (124° apart) and 1 Cl at 1.72 Å", "H1, H2, H5, H6, H7, H8, H9, H10, H11, H12, H13, H15, H16 and H18": "1 C at 1.08 to 1.10 Å", "H3": "1 O at 0.97 Å, facing 1 O at 2.04 Å (O–H···O 140°)", "H4 and H17": "1 O at 0.98 to 0.99 Å, facing 1 O at 1.68 to 1.74 Å (O–H···O 159 to 168°)", "H14": "1 O at 0.97 Å, facing 1 O at 1.78 Å (O–H···O 168°)", "O1, O2, O5 and O6": "1 H at 0.97 to 0.99 Å and 1 C at 1.41 to 1.42 Å", "O3 and O4": "1 C at 1.23 Å", "Cl1 and Cl2": "1 C at 1.72 Å"}, "lowest_mixture_of_other_formulas": [{"formula": "(H3O)Cl·2H2O", "space_group": "Cc", "share_of_atoms": 0.55, "formation_energy_eV_per_atom": -1.036, "structure_is_from": "the Materials Project"}, {"formula": "C", "share_of_atoms": 0.325}, {"formula": "CH4", "space_group": "I-43m", "share_of_atoms": 0.125, "formation_energy_eV_per_atom": -0.258, "structure_is_from": "the Materials Project"}], "energy_above_that_mixture_meV_per_atom": 236}, "structure": {"cell": {"a": 11.803, "b": 4.642, "c": 13.915, "beta": 93.35}, "sites": [["C", "2a", -0.0043, 0, 0.212], ["C", "2a", 0.0381, 0.8737, 0.3065], ["C", "2a", 0.0387, 0.8321, 0.1265], ["C", "2a", 0.1239, 0.6844, 0.3181], ["C", "2a", 0.1631, 0.7434, 0.1414], ["C", "2a", 0.1846, 0.5867, 0.2361], ["C", "2a", 0.2049, 0.5766, 0.0563], ["C", "2a", 0.2582, 0.0464, 0.6779], ["C", "2a", 0.3023, 0.072, 0.7774], ["C", "2a", 0.3175, 0.1496, 0.606], ["C", "2a", 0.4074, 0.2522, 0.7974], ["C", "2a", 0.4318, 0.2933, 0.6208], ["C", "2a", 0.4624, 0.2015, 0.8971], ["C", "2a", 0.4884, 0.1993, 0.7172], ["H", "2a", 0.0273, 0.2214, 0.2087], ["H", "2a", 0.0288, 0.9716, 0.0628], ["H", "2a", 0.1057, 0.1327, 0.8797], ["H", "2a", 0.1548, 0.6873, 0.8147], ["H", "2a", 0.1508, 0.599, 0.3882], ["H", "2a", 0.1552, 0.3805, 0.0436], ["H", "2a", 0.1765, 0.9435, 0.6642], ["H", "2a", 0.1975, 0.7081, 0.9914], ["H", "2a", 0.2115, 0.9455, 0.1507], ["H", "2a", 0.2936, 0.5153, 0.0697], ["H", "2a", 0.3793, 0.4776, 0.7906], ["H", "2a", 0.4018, 0.2374, 0.952], ["H", "2a", 0.418, 0.5272, 0.6242], ["H", "2a", 0.4015, 0.384, 0.2803], ["H", "2a", 0.4349, 0.8299, 0.2697], ["H", "2a", 0.4929, -0.0199, 0.904], ["H", "2a", 0.4955, 0.9025, 0.4954], ["H", "2a", 0.4659, 0.8476, 0.0896], ["O", "2a", 0.0275, 0.0789, 0.889], ["O", "2a", 0.1239, 0.4986, 0.795], ["O", "2a", 0.2547, 0.9527, 0.8433], ["O", "2a", 0.2538, 0.3883, 0.2456], ["O", "2a", 0.4836, 0.4026, 0.2862], ["O", "2a", 0.5037, 0.2298, 0.5462], ["Cl", "2a", 0.0286, 0.4972, 0.5948], ["Cl", "2a", 0.2639, 0.1295, 0.4887]], "relaxed_in": "r²SCAN+rVV10", "before_relaxation": {"source": "a measured one from the Crystallography Open Database", "space_group": "P2_1", "cell": {"a": 12.125, "b": 4.87, "c": 14.1, "beta": 92.28}, "sites": [["C", "2a", 0.0052, 0, 0.2111], ["C", "2a", 0.0458, 0.8829, 0.3042], ["C", "2a", 0.0471, 0.8428, 0.1278], ["C", "2a", 0.1296, 0.7127, 0.3137], ["C", "2a", 0.1703, 0.771, 0.1397], ["C", "2a", 0.1919, 0.6198, 0.2329], ["C", "2a", 0.2143, 0.6187, 0.0545], ["C", "2a", 0.2565, 0.0604, 0.6681], ["C", "2a", 0.2941, 0.0702, 0.7678], ["C", "2a", 0.3152, 0.1735, 0.6011], ["C", "2a", 0.3931, 0.2472, 0.7915], ["C", "2a", 0.4244, 0.3144, 0.619], ["C", "2a", 0.443, 0.1867, 0.8917], ["C", "2a", 0.4756, 0.22, 0.7133], ["H", "2a", 0.0299, 0.1911, 0.207], ["H", "2a", 0.0355, 0.954, 0.0703], ["H", "2a", 0.0777, 0.1177, 0.8816], ["H", "2a", 0.1355, 0.6507, 0.8022], ["H", "2a", 0.15, 0.6489, 0.374], ["H", "2a", 0.1756, 0.4479, 0.0462], ["H", "2a", 0.1903, 0.9733, 0.6514], ["H", "2a", 0.2032, 0.7291, 0.9986], ["H", "2a", 0.2105, 0.9453, 0.1447], ["H", "2a", 0.2916, 0.5833, 0.0652], ["H", "2a", 0.3676, 0.4382, 0.7913], ["H", "2a", 0.3871, 0.2085, 0.9375], ["H", "2a", 0.4121, 0.513, 0.6218], ["H", "2a", 0.4264, 0.4222, 0.2933], ["H", "2a", 0.4588, 0.8308, 0.2707], ["H", "2a", 0.4706, 0.0022, 0.8941], ["H", "2a", 0.4956, 0.8947, 0.4874], ["H", "2a", 0.4976, 0.8127, 0.0941], ["O", "2a", 0.0112, 0.0898, 0.8845], ["O", "2a", 0.1117, 0.4941, 0.7947], ["O", "2a", 0.2454, 0.9441, 0.8286], ["O", "2a", 0.261, 0.4363, 0.2411], ["O", "2a", 0.4938, 0.4351, 0.2925], ["O", "2a", 0.4983, 0.2581, 0.546], ["Cl", "2a", 0.0211, 0.4978, 0.5975], ["Cl", "2a", 0.2669, 0.1721, 0.4836]]}}, "measured": ["Measured at an unlisted temperature: a = 12.125 Å, b = 4.870 Å, c = 14.100 Å and β = 92.28° (Boyd et al., Organic & biomolecular chemistry, 2012; COD 7152455). The relaxed volume is 8.5% smaller. In the measured cell, the relaxed fractional coordinates put every atom but H within 0.29 Å of its measured place, and every H within 0.46 Å. A measured place of H is often rough, above all where it was found with X-rays, which hardly see H and put it too near the atom that it is bonded to."], "notes_on_the_results": {"notes": ["DFT reaches this structure both by itself and after a learned potential has taken the relaxation's first steps. No distortion of lower symmetry was looked for, except any that an order of spins or orbitals brings, so the crystal may be unstable against one.", "Its volume ends 9% smaller than in the measured structure from which it began. The calculation leaves out thermal and zero-point expansion.", "The strongest bonds, judged by their lengths, form separate C₇H₉O₃Cl groups, and the shortest contact between those is H–O at 1.68 Å. Between atoms other than H it is O–O at 2.65 Å.", "No moments survive from a start with parallel spins.", "The band gap is indirect, from a point near k = (0, 0.26, 0) to the zone-boundary point k = (0.5, 0.5, −0.5). The least direct gap lies at a point near k = (0, 0.43, 0.44). Here k is in the reciprocal axes of the conventional cell."]}, "run_times": {"relaxation_and_ground_state": ["The learned potential PET-MAD, first guess at the structure, which DFT may not use (80 atoms): 52 s on 4 vCPUs (AMD EPYC).", "r²SCAN+rVV10 single point, 2 runs (80 atoms, 12 k-points, spin-polarised): 32 s each on 16 vCPUs (Intel Xeon).", "r²SCAN+rVV10 relaxation, 3 runs (80 atoms): from 57 s (8 k-points, 14 steps) to 72 s (12 k-points, 15 steps) on 16 vCPUs (Intel Xeon), summing to 3.1 min.", "r²SCAN+rVV10 single point with band energies, 2 runs (80 atoms, 12 k-points): 33 s (bands at 66 k-points) and 1.8 min (bands at 63 k-points) on 16 vCPUs.", "Together these used 1.8 vCPU-hours."]}}